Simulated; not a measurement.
{"formula": "LaRu4Sb12", "space_group": "Im-3", "property": "the thermal expansion, the Grüneisen parameter, and the volume and bulk modulus when warm", "method": {"name": "quasi-harmonic phonons, starting from the crystal as relaxed in r²SCAN", "program": "The DFT code; the learned potential PET-MAD; the learned potential PET-OMat", "settings": {"functional": "r2SCAN", "axes": false}, "run_in": "r²SCAN", "by_quantity": ["bulk modulus: r²SCAN, Reuss's bound at 300 K", "Grüneisen parameter, linear thermal expansion: r²SCAN, quasi-harmonic to first order, at 300 K", "heat capacity: r²SCAN, quasi-harmonic to first order, at constant pressure, with the electrons' part, if any, at 300 K", "mean linear thermal expansion: r²SCAN, quasi-harmonic to first order"], "in_general": "Phonons at a few wavevectors are calculated with the crystal pulled and pushed, after relaxing it in the chosen functional. Grüneisen's relation gives the expansion, at the volume of 0 K. Further anharmonicity and magnetic disorder are left out. For 50 simple crystals at 300 K, PBEsol and r²SCAN were typically 5–10% off measurement, and one time in ten a quarter off (Adachi, 2009; Corruccini and Gniewek, 1961; others). The DFT code gives the forces and stresses. Our own scripts take the compliance and the phonons by finite differences, and sum over the modes. Learned potentials, on structures that they relaxed, usually guide the choice of wavevectors and swelling.", "caveats": ["Learned potentials only chose its wavevectors and screened its stability.", "Here the full approximation takes each frequency as a straight line in the strain. In our test on seven cubic crystals, a fifth to a third of its rise over the first-order value came from that simplification.", "This first-order formula was chosen here over the full quasi-harmonic one because it matched measured expansions better, and this crystal may have been among those compared."]}, "notes": ["In DFT the crystal is stable at the wavevectors that were calculated, near the volume that zero-point motion gives it, and hasn't been tested elsewhere. The electrons are smeared by 0.25 eV, which can hide an instability that comes from states near the Fermi level. The crystal is stable throughout the zone in the learned potentials PET-MAD and PET-OMat, on structures that the potentials relaxed and DFT didn't. Left out are defects, melting and other changes of phase, and any anharmonicity beyond the modes' shift with strain."], "values": {"mean_linear_thermal_expansion_at_300_K_by_r²SCAN_in_10⁻⁶/K": 9.3, "mean_linear_thermal_expansion_from_300_to_1000_K_by_r²SCAN_in_10⁻⁶/K": 9.7, "mean_Grüneisen_parameter_at_300_K_by_r²SCAN": 1.7, "thermal_pressure_coefficient_at_300_K_by_r²SCAN_in_MPa/K": 2.84, "Reuss_bulk_modulus_at_300_K_by_r²SCAN_in_GPa": "99.3 (and 103.2 at 0 K without vibrations)", "heat_capacity_at_constant_pressure_at_300_K_by_r²SCAN_in_J/(K·mol_of_atoms)": 24.5, "volume_at_300_K_with_vibrations_by_r²SCAN_in_Å³_per_atom": "24.16 (and 23.94 without them)", "mean_linear_thermal_expansion_at_300_K_in_the_full_quasi-harmonic_approximation_by_r²SCAN_in_10⁻⁶/K": 9.8, "share_of_the_positive_part_of_the_expansion_at_300_K_that_modes_with_a_negative_Grüneisen_parameter_cancel_by_r²SCAN_in_%": 0}, "structure": {"cell": {"a": 9.337}, "sites": [["La", "2a", 0, 0, 0], ["Ru", "8c", 0.25, 0.25, 0.25], ["Sb", "24g", 0, 0.1582, 0.3413]], "relaxed_in": "r²SCAN", "starting_structure": "a calculated one from the Materials Project"}, "notes_on_the_results": {"notes": ["Thermal expansion, quasi-harmonic to first order, in the DFT code with r²SCAN. The phonons are frozen waves at one special wavevector, in a supercell of 34 atoms, with the crystal pulled and pushed by up to 0.8%. The wavevectors were chosen by the learned potentials PET-MAD and PET-OMat, which give 8.7 and 11.0 × 10⁻⁶/K for the mean coefficient, on structures that the potentials relaxed and DFT didn't. In our tests such a set typically missed a denser one's mean coefficient by 1%, and one time in ten by 4%.", "At 300 K the mean linear coefficient is 9.3 × 10⁻⁶/K. The mean coefficient is 6.7 at 100 K, 8.7 at 200 K, 9.5 at 400 K, 9.6 at 500 K, 9.8 at 700 K, 9.9 at 1000 K and 10.0 at 1300 K, and averages 9.7 from 300 to 1000 K. The modes and the stiffness are kept as at 0 K, so a real crystal's coefficient usually rises further when hot.", "At 300 K the coefficient is the mean Grüneisen parameter, 1.70, times the heat capacity, 1.67 J/(K cm³), over three times the bulk modulus, 101.9 GPa by Reuss's bound, all at the volume that zero-point motion gives at 0 K. The first two multiply to the thermal pressure coefficient, by which the pressure rises at fixed volume: 2.84 MPa/K. The full quasi-harmonic approximation, which lets the crystal soften as it swells, gives 9.8 × 10⁻⁶/K, which is no surer. Here the full approximation takes each frequency as a straight line in the strain. In our test on seven cubic crystals, a fifth to a third of its rise over the first-order value came from that simplification.", "The lowest third of the modes, at 78 cm⁻¹ on average and with 73% of their kinetic energy on Sb, have a Grüneisen parameter of 1.40, and add 2.6 × 10⁻⁶/K to the mean coefficient. For the middle third (140 cm⁻¹, 92% on Sb) those are 1.74 and 3.2, and for the highest (204 cm⁻¹, 54% on Ru) 1.97 and 3.4. In our test, a finer set of wavevectors typically moved such a parameter by under 0.1, but by up to 0.4, and a frequency by up to 6%. The electrons add 0.1 × 10⁻⁶/K to the mean coefficient. No mode at these wavevectors has a negative Grüneisen parameter.", "Zero-point motion changes the static crystal's volume by +0.30%, and warming to 300 K by a further +0.61%, which makes 24.16 Å³ per atom. That takes the bulk modulus from the static crystal's 103.2 GPa to 99.3. The heat capacity at 300 K is 24.2 J/(K·mol of atoms) at constant volume, and 24.5 at constant pressure. Of each, 0.3 is the electrons'.", "The calculated modes' frequencies follow, in cm⁻¹ at the volume of 0 K, with each one's Grüneisen parameter under an even pressure in brackets. At H: 3 × 44 (4.22), 3 × 60 (0.15), 3 × 75 (0.60), 3 × 91 (1.20), 3 × 99 (1.54), 3 × 114 (0.29), 3 × 127 (0.54), 2 × 127 (2.70), 128 (2.19), 2 × 145 (2.03), 3 × 145 (2.15), 151 (2.14), 3 × 155 (2.00), 2 × 165 (1.55), 3 × 174 (1.79), 3 × 191 (2.03), 207 (1.38), 208 (1.74), 3 × 216 (2.21), 2 × 226 (2.07), 3 × 229 (2.22)."], "on_the_method": {"caveats": ["The wavevectors were chosen by the learned potentials PET-MAD and PET-OMat, which give 8.7 and 11.0 × 10⁻⁶/K for the mean coefficient, on structures that the potentials relaxed and DFT didn't. In our tests such a set typically missed a denser one's mean coefficient by 1%, and one time in ten by 4%.", "For the middle third (140 cm⁻¹, 92% on Sb) those are 1.74 and 3.2, and for the highest (204 cm⁻¹, 54% on Ru) 1.97 and 3.4. In our test, a finer set of wavevectors typically moved such a parameter by under 0.1, but by up to 0.4, and a frequency by up to 6%."]}}, "run_times": {"this_calculation": ["The learned potential PET-MAD, relaxation, and quasi-harmonic phonons in supercells (17-atom unit cell): 1.8 min on 4 vCPUs (AMD EPYC).", "The learned potential PET-OMat, relaxation, and quasi-harmonic phonons in supercells (17-atom unit cell): 1.7 min on 4 vCPUs (AMD EPYC).", "r²SCAN single point, 10 runs (17 atoms, 5×5×5 k-mesh): 20 to 32 s each on 4 vCPUs (Intel Xeon), summing to 4.6 min.", "r²SCAN single point, 6 runs (34 atoms, 36 k-points): 43 s to 2.1 min each on 16 vCPUs, summing to 8.0 min.", "Together these used 2.7 vCPU-hours."]}}